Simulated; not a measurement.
{"what": "Decomposition of cyclo[C(C(CH2)(CH3))CHCHC(CH3)CHCH] in the gas", "formula": "C10H12", "about": "The first step by which one uncharged molecule falls into two, in the gas, which competes with atomic layer deposition. Routes of several steps, chains of radicals, reactions between molecules and those on surfaces weren't searched, and any of them can be far faster. The molecule is a precursor, a co-reactant or a possible by-product of a cycle that deposits a conductor, and may never have been made. Formulas show which atoms are joined, and no multiple bonds.", "method": {"program": "The DFT code, in Gaussian basis sets, with all electrons and scalar relativity (X2C), but for the values that are marked as in plane waves.", "search": "The learned potential OrbMol-v2 searched each species' shapes, conformers and spins. It also ranked the breaking of every bond outside a ring, and the usual eliminations, in which an atom or group moves through a ring of up to six to another that then leaves. It sought the saddles of up to six with low products. DFT followed the loss of each ligand from a metal, and what the potential found likeliest of the rest. Retro-ene steps, those that break two bonds of a ring, and most within one alkyl group weren't searched.", "structures": "The lowest few forms of each low spin, and the saddles, were relaxed in PBE0-D3(BJ), which also gave the harmonic vibrations. That used x2c-TZVPPall on C and H, and the energies' basis on other atoms.", "energies": "Single points on those structures, each with a search for lower electronic states, in x2c-TZVPPall (quadruple zeta from K on) with added diffuse functions, and with no counterpoise correction. Open shells are unrestricted, and so is a singlet where that lowers it. Each species has the spin that is lowest in ωB97M-V, which is the main method, and a saddle has the molecule's. ωB97M(2) is a double hybrid, which can fail badly for a partly filled d shell.", "CCSD(T)": "On restricted Hartree–Fock orbitals, in x2c-TZVPPall, plus MP2's change on going to x2c-QZVPPall with added diffuse functions. Hf to Hg instead have cc-pwCVTZ-PP and cc-pwCVQZ-PP, with core potentials. The valence is correlated, with any shells just under it. It isn't extrapolated to a complete basis.", "plane_waves": "Four functionals that are used on metals' surfaces are shown for comparison, and enter no rate. They are PAW single points on the same structures and spins, with 10 Å or more between periodic images, and cutoffs centred on 510 or 570 eV. RPBE has no dispersion, and optB88-vdW is close kin to rev-vdW-DF2, so their agreement shows little.", "thermal_terms": "An ideal gas of rigid rotors with unscaled harmonic vibrations, in one conformer. The entropy of modes under about 100 cm⁻¹ is damped by Grimme's formula. All the methods share these terms, and the spin–orbit shift.", "charges_and_bond_orders": "Intrinsic charges come from the DFT code's own form of intrinsic atomic orbitals, and bond orders are Wiberg–Mayer indices in similar orbitals.", "rates": "A channel with a saddle has transition-state theory's rate, with no tunnelling. One without is a rough ceiling, as no path was calculated: the equilibrium constant, times the rate at which its products would rejoin at every collision of hard spheres 5 Å across. That ceiling and kT/h cap every channel. A barrier to rejoining, a change of spin or the need to line up can make the real rate lower by powers of ten. Each is then slowed to 100 Pa of N2 by Lindemann and Hinshelwood's formula, with strong collisions and harmonic states. They're forward rates alone, and an error of 10 kJ/mol changes one 8-fold at 300 °C. The shared entropies' error can be tenfold too, and isn't in the spread."}, "check_against_measurements": "On 36 measured main-group bond enthalpies (nearly all to H, halogens or alkyls, and none of them to Ga or In), ωB97M-V is off by a mean of 10 kJ/mol (3.1%), and passes the marks that were set beforehand. Against 5 measured rates of silanes' and aluminium alkyls' eliminations at high pressure, the rates were off by a mean factor of 18.1 in ωB97M-V, 19.8 in PBE0-D3(BJ) and 86.0 in r²SCAN-D4. As free-energy barriers, in ωB97M-V, 8 differences between them of over 0.2 eV (0.68 on average) were 29% off, and 100% had the right sign. So ωB97M-V missed our pass mark (tenfold, with differences under 50% off and 85% right in sign). No transition metal's rate was checked, nor the slowing at low pressure.", "searched": {"starts_of_the_molecule": 32, "channels_ranked_by_the_learned_potential": 12, "saddles_sought": 0, "saddles_that_it_found": 0}, "doubts": ["A molecule with a ring or a multiple bond often falls apart fastest by a shift of hydrogen, a retro-ene step or its ring's opening, which the total lacks."], "channels": [{"reaction": "cyclo[C(C(CH2)(CH3))CHCHC(CH3)CHCH] → cyclo[C(C(CH2)2)CHCHC(CH3)CHCH] + H", "how": "a covalent bond breaks", "products_less_the_molecule": {"enthalpy_at_298_K_kJ_per_mol": {"ωB97M-V": 367.4, "PBE0-D3(BJ)": 352.4, "r²SCAN-D4": 343.8, "ωB97M(2)": 371.3}, "agreement": "They agree on its sign, and span 27 kJ/mol, or 7% of ωB97M-V's.", "the_same_in_plane_waves": {"rev-vdW-DF2": 362.1, "r²SCAN+rVV10": 343.9, "optB88-vdW": 357.9, "RPBE": 339.7}, "PBE0-D3(BJ)_entropy_at_298_K_and_1_bar_J_per_mol_K": 105}, "ceiling_on_the_forward_rate_at_300_°C": {"log10_per_s_in_100_Pa_of_N2": {"ωB97M-V": -17.3, "PBE0-D3(BJ)": -15.9, "r²SCAN-D4": -15.1, "ωB97M(2)": -17.6}, "in_ωB97M-V": {"at_high_pressure": {"log10_per_s": -17.3, "Arrhenius_energy_kJ_per_mol": 371, "log10_of_the_prefactor_per_s": 16.5}, "log10_of_the_share_of_10_Pa_of_this_reactant_that_this_step_alone_would_split_at_equilibrium": -11.9}}}, {"reaction": "cyclo[C(C(CH2)(CH3))CHCHC(CH3)CHCH] → cyclo[C(C(CH2)(CH3))CHCHC(CH2)CHCH] + H", "how": "a covalent bond breaks", "products_less_the_molecule": {"enthalpy_at_298_K_kJ_per_mol": {"ωB97M-V": 373.5, "PBE0-D3(BJ)": 355.3, "r²SCAN-D4": 346.0, "ωB97M(2)": 376.2, "CCSD(T)": 371.6}, "agreement": "They agree on its sign, and span 30 kJ/mol, or 8% of ωB97M-V's.", "the_same_in_plane_waves": {"rev-vdW-DF2": 360.0, "r²SCAN+rVV10": 346.0, "optB88-vdW": 356.1, "RPBE": 340.4}, "PBE0-D3(BJ)_entropy_at_298_K_and_1_bar_J_per_mol_K": 102}, "ceiling_on_the_forward_rate_at_300_°C": {"log10_per_s_in_100_Pa_of_N2": {"ωB97M-V": -17.9, "PBE0-D3(BJ)": -16.2, "r²SCAN-D4": -15.4, "ωB97M(2)": -18.1, "CCSD(T)": -17.7}, "in_ωB97M-V": {"at_high_pressure": {"log10_per_s": -17.9, "Arrhenius_energy_kJ_per_mol": 378, "log10_of_the_prefactor_per_s": 16.6}, "log10_of_the_share_of_10_Pa_of_this_reactant_that_this_step_alone_would_split_at_equilibrium": -12.2}}}], "these_channels_together": {"conditions": "10 Pa of the vapour in 100 Pa of N2. In ωB97M-V at 300 °C the fastest is cyclo[C(C(CH2)(CH3))CHCHC(CH3)CHCH] → cyclo[C(C(CH2)2)CHCHC(CH3)CHCH] + H, which has only a ceiling. It's for single molecules, with no oligomer counted.", "fastest_of_them_at_300_°C": "the same in every method", "log10_of_the_ceiling_on_the_forward_rate_per_s": {"100 °C": {"ωB97M-V": -35.3, "PBE0-D3(BJ)": -33.1, "r²SCAN-D4": -31.9, "ωB97M(2)": -35.8}, "200 °C": {"ωB97M-V": -24.3, "PBE0-D3(BJ)": -22.6, "r²SCAN-D4": -21.6, "ωB97M(2)": -24.7}, "300 °C": {"ωB97M-V": -17.2, "PBE0-D3(BJ)": -15.7, "r²SCAN-D4": -14.9, "ωB97M(2)": -17.5}, "400 °C": {"ωB97M-V": -12.1, "PBE0-D3(BJ)": -10.9, "r²SCAN-D4": -10.2, "ωB97M(2)": -12.4}}, "spread_across_methods_in_powers_of_ten": {"100 °C": 3.9, "200 °C": 3.1, "300 °C": 2.6, "400 °C": 2.2}, "°C_at_which_the_ceiling_on_the_forward_rate_reaches_0.01_per_s": {"ωB97M-V": 760, "PBE0-D3(BJ)": 715, "r²SCAN-D4": 690, "ωB97M(2)": 770}, "°C_at_which_cyclo[C(C(CH2)(CH3))CHCHC(CH3)CHCH] → cyclo[C(C(CH2)2)CHCHC(CH3)CHCH] + H_alone_would_split_1%_of_10_Pa_of_its_reactant_at_equilibrium": {"ωB97M-V": "over 800", "PBE0-D3(BJ)": "over 800", "r²SCAN-D4": "over 800", "ωB97M(2)": "over 800"}}, "species": [{"species": "cyclo[C(C(CH2)(CH3))CHCHC(CH3)CHCH]", "spin_in_ωB97M-V": "singlet", "in_PBE0-D3(BJ)": {"bond_lengths_Å": {"C–H": [1.08, 1.09], "C–C": [1.33, 1.38, 1.39, 1.4, 1.48, 1.5]}, "dipole_moment_D": 0.6, "highest_filled_level_eV": -6.35, "orbital_gap_eV": 5.51, "zero_point_energy_kJ_per_mol": 497.0, "entropy_at_298_K_J_per_mol_K": 411, "atoms_Å": "C 0.000 0.000 0.000; H 0.456 -0.838 0.511; H -1.081 0.008 -0.061; C 0.723 0.996 -0.515; C 0.050 2.174 -1.153; H 0.450 2.366 -2.151; H -1.024 2.010 -1.231; H 0.204 3.084 -0.567; C 2.198 0.996 -0.466; C 2.922 2.186 -0.506; H 2.401 3.132 -0.578; C 4.307 2.189 -0.437; H 4.839 3.134 -0.461; C 5.026 1.005 -0.342; C 6.522 1.000 -0.280; H 6.951 0.494 -1.148; H 6.921 2.014 -0.253; H 6.879 0.474 0.608; C 4.306 -0.188 -0.322; H 4.839 -1.131 -0.268; C 2.927 -0.194 -0.386; H 2.401 -1.141 -0.399"}}, {"species": "cyclo[C(C(CH2)2)CHCHC(CH3)CHCH]", "spin_in_ωB97M-V": "doublet", "in_PBE0-D3(BJ)": {"bond_lengths_Å": {"C–H": [1.08, 1.09], "C–C": [1.38, 1.39, 1.48, 1.5]}, "atoms_Å": "C 0.000 0.000 0.000; H -0.011 -0.802 -0.725; H -0.245 0.997 -0.343; C 0.345 -0.224 1.322; C 0.414 0.819 2.230; H 0.222 1.836 1.914; H 0.636 0.646 3.274; C 0.644 -1.604 1.773; C -0.110 -2.686 1.324; H -0.941 -2.511 0.651; C 0.169 -3.974 1.749; H -0.442 -4.796 1.393; C 1.212 -4.231 2.633; C 1.533 -5.628 3.067; H 2.296 -6.072 2.421; H 1.918 -5.649 4.087; H 0.652 -6.270 3.021; C 1.962 -3.149 3.083; H 2.782 -3.320 3.772; C 1.684 -1.860 2.663; H 2.295 -1.037 3.017"}}, {"species": "H", "spin_in_ωB97M-V": "doublet"}, {"species": "cyclo[C(C(CH2)(CH3))CHCHC(CH2)CHCH]", "spin_in_ωB97M-V": "doublet", "in_PBE0-D3(BJ)": {"bond_lengths_Å": {"C–H": [1.08, 1.09], "C–C": [1.34, 1.37, 1.39, 1.41, 1.42, 1.47, 1.5]}, "atoms_Å": "C 0.000 0.000 0.000; H 0.878 0.110 0.623; H -0.122 0.682 -0.831; C -0.943 -0.990 0.260; C -0.802 -1.889 1.346; H 0.067 -1.799 1.988; C -1.739 -2.861 1.595; H -1.586 -3.525 2.436; C -2.874 -3.021 0.783; C -3.853 -4.079 1.055; C -4.781 -4.448 0.163; H -4.850 -4.010 -0.823; H -5.496 -5.225 0.400; C -3.782 -4.774 2.383; H -3.814 -4.059 3.209; H -4.613 -5.469 2.496; H -2.855 -5.343 2.485; C -3.027 -2.121 -0.289; H -3.906 -2.184 -0.916; C -2.103 -1.145 -0.546; H -2.255 -0.462 -1.375"}}], "relaxed_again_in_plane_waves": {"method": "From the same search, relaxed in rev-vdW-DF2 with the spin held, and with vibrations by finite differences. Its entropy is harmonic, at 1 bar, with softer modes raised to 50 cm⁻¹.", "species": [{"species": "cyclo[C(C(CH2)(CH3))CHCHC(CH3)CHCH]", "in_rev-vdW-DF2": {"spin": "singlet", "entropy_at_298_K_J_per_mol_K": 414, "wavenumbers_cm⁻¹_(imaginary_as_negative)": "-25 48 95 190 212 250 329 346 401 418 479 491 539 638 673 676 728 806 814 817 875 919 932 951 973 993 1010 1024 1029 1107 1117 1178 1211 1282 1303 1325 1360 1364 1394 1403 1431 1435 1445 1448 1503 1558 1606 1631 2937 2940 2985 2988 3024 3030 3057 3063 3067 3092 3098 3138"}}]}, "run_times": ["search over shapes, conformers and spins, with the learned potential OrbMol-v2, 3 runs (21 to 22 atoms): 42 to 52 s each on 4 vCPUs (AMD EPYC).", "rev-vdW-DF2 relaxations and vibrations in plane waves, in the DFT code (22 atoms): 2,274 s on 8 vCPUs (AMD EPYC).", "single points in four functionals in plane waves, in the DFT code, in which at least one calculation stopped for want of memory, 4 runs (21 to 22 atoms): 73 to 93 s each on 8 vCPUs (AMD EPYC).", "single points in four functionals in plane waves, in the DFT code, 4 runs (21 to 22 atoms): 101 to 182 s each on 16 vCPUs (AMD EPYC).", "PBE0-D3(BJ) relaxations and vibrations, in the DFT code, 3 runs (21 to 22 atoms): 71 to 134 s each on 8 vCPUs (AMD EPYC).", "single points in four functionals, with PBE0's charges and bond orders, in the DFT code, 3 runs (21 to 22 atoms): 90 to 92 s each on 8 vCPUs (AMD EPYC).", "survey of the ways to fall apart, with the learned potential OrbMol-v2 (22 atoms): 78 s on 4 vCPUs (AMD EPYC).", "CCSD(T) in a triple-zeta basis, and MP2 in a quadruple-zeta one, in the DFT code (22 atoms): 249 s on 32 vCPUs (AMD EPYC).", "CCSD(T) in a triple-zeta basis, and MP2 in a quadruple-zeta one, in the DFT code, 2 runs (21 atoms): 50 to 65 s each on one H200.", "CCSD(T), not tried on CPUs once it had given no value on a GPU: 2 s on 4 vCPUs (Intel Xeon).", "PBE0-D3(BJ) relaxations and vibrations, in the DFT code (1 atoms): 3 s on 4 vCPUs (AMD EPYC).", "single points in four functionals, with PBE0's charges and bond orders, in the DFT code (1 atoms): 4 s on 4 vCPUs (AMD EPYC).", "CCSD(T) in a triple-zeta basis, and MP2 in a quadruple-zeta one, in the DFT code (1 atoms): 2 s on 4 vCPUs (AMD EPYC).", "single points in four functionals in plane waves, in the DFT code (1 atoms): 71 s on 8 vCPUs (AMD EPYC)."]}